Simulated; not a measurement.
{"formula": "RbMg4Bi2As", "space_group": "P4/mmm", "property": "effective masses", "method": {"name": "r²SCAN+rVV10 without spin–orbit coupling or phonons, as the bare bands' conductivity masses, averaged over each edge's carriers at 300 K", "program": "The DFT code and BoltzTraP2 26.3.1"}, "notes": ["A carrier's mass is the harmonic mean over directions.", "The distance to the next band is the least at one k-point, among the states within 0.1 eV of the edge.", "Spin–orbit coupling on its heavy atoms can change the masses markedly.", "The remaining notes are on the crystal's structure and ground state.", "The ground state's two gaps alone don't show whether spin–orbit coupling has inverted the bands.", "Without spin–orbit coupling, the gap in r²SCAN+rVV10 of a compound of Pb, Bi or Po can be far wider than the real one, as it is in PbTe and Bi₂Te₃.", "With spin–orbit coupling a gap in r²SCAN+rVV10 is usually too narrow, unless the bands are inverted, so it needn't be nearer the real one than the gap without."], "caution": "Some of these results are doubtful; see the notes after them.", "values": {"electron_mass_mₑ": 0.23, "electron_masses_by_direction_mₑ": {"in the ab plane": 0.33, "along c": 0.15}, "electron_density_of_states_mass_mₑ": 0.23, "effective_density_of_conduction_states_at_300_K_per_cm3": 2.8e+18, "conduction_bottom_at": "Γ", "distance_to_the_next_conduction_band_eV": 0.37, "hole_mass_mₑ": 0.41, "hole_masses_by_direction_mₑ": {"in the ab plane": 0.28, "along c": 3.0}, "hole_density_of_states_mass_mₑ": 1.3, "effective_density_of_valence_states_at_300_K_per_cm3": 3.7e+19, "valence_top_at": "X", "distance_to_the_next_valence_band_eV": 0.11}, "structure": {"cell": {"a": 4.636, "c": 10.965}, "sites": [["Rb", "1a", 0, 0, 0], ["Mg", "4i", 0, 0.5, 0.3476], ["Bi", "2h", 0.5, 0.5, 0.1953], ["As", "1b", 0, 0, 0.5]], "relaxed_in": "r²SCAN+rVV10", "starting_structure": "a calculated one from the Open Quantum Materials Database"}, "ground_state": {"method": "r²SCAN+rVV10", "program": "dft", "energy_above_hull_meV_per_atom": 19, "magnetic_order": "none"}, "notes_on_the_results": {"notes": ["Spin–orbit coupling may invert these bands, which would make these masses false.", "With spin–orbit coupling the valence top is at Z, so the holes' masses may differ from these."], "on_the_method": {"known_error": "Spin–orbit coupling takes much of this crystal's gap, so these masses can be far off, which our tests don't cover."}}, "run_times": {"this_property": ["r²SCAN+rVV10 single point with band energies (8 atoms, 100 k-points, bands at 40 k-points): 7 s on 4 vCPUs (AMD EPYC).", "r²SCAN+rVV10 single point with band energies, 5 runs (8 atoms, 100 k-points): from 4 s (bands at 148 k-points) to 16 s (bands at 320 k-points) on 16 vCPUs, summing to 49 s.", "BoltzTraP2, band interpolation and Boltzmann transport (8 atoms, 5 bands, 650 irreducible k-points): 17 s on 4 vCPUs (AMD EPYC).", "Together these used 15 vCPU-minutes."]}}